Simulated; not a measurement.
{"formula": "SrB2S4", "space_group": "P2_1/c", "property": "point defect", "of": {"defect": "Li on Sr's site"}, "method": {"name": "r²SCAN supercell at one k-point, searched from several starting structures in PBEsol, corrected for its size, and set against HSE06's band edges", "program": "VASP 6.6.1, with our DFT code for the band edges and the permittivity, and pydefect 0.10.1 for the correction", "known_error": "Twenty-four acceptors' levels were 0.26 eV from measured ones on average, and mostly too deep, and localised holes were up to 0.8 eV too deep; formation energies were 0.5 eV off for Schottky and Frenkel pairs, nearly all in halides, and a like calculation of neutral oxygen vacancies was 0.8 eV off."}, "notes": ["Charges from +1 to −1 were calculated, in a supercell of 84 atoms whose images lie 10.3 Å apart. There, at one mean-value k-point, away from Γ, VASP relaxed nine defect structures with PBEsol, and then, with r²SCAN, the best at each charge that the defect held. A relaxation stops, often at its first step in the second functional, once it is predicted to gain under 4 meV more in the first or 8 meV in the second, and that gain is counted. One that runs out of steps may have up to 50 meV left. The size correction (after Kumagai and Oba) uses a static permittivity of 8.4 to 10.9 by axis.", "The remaining notes are on the crystal's structure and ground state.", "The gap in r²SCAN is typically 20 to 30% too narrow, by our tests."], "caution": "Some of these results are doubtful; see the notes after them.", "structure": {"cell": {"a": 6.512, "b": 14.204, "c": 6.12, "beta": 109.98}, "sites": [["Sr", "4e", 0.1889, 0.1032, 0.3043], ["B", "4e", 0.2709, 0.7278, 0.8202], ["B", "4e", 0.4657, 0.5839, 0.5689], ["S", "4e", 0.0857, 0.7389, 0.0062], ["S", "4e", 0.2673, 0.0075, 0.8563], ["S", "4e", 0.3708, 0.5998, 0.8301], ["S", "4e", 0.4724, 0.1957, 0.0609]], "relaxed_in": "r²SCAN", "starting_structure": "a measured one from the Crystallography Open Database"}, "values": {"host_band_gap_eV": 3.83, "stable_charges": [0, -1], "further_charges_may_be_stable": true, "transition_levels": [{"charges": "0/-1", "above_valence_band_eV": 0.53, "below_conduction_band_eV": 3.3, "kind": "hole localised at the defect"}], "formation_energy_with_fermi_level_at_valence_band_top_eV": {"0": 1.11, "-1": 1.64}, "formation_energy_with_fermi_level_in_mid_gap_eV": -0.27, "growth_for_these_energies": {"favours_the_defect": "most", "chemical_potentials_from_elements_at_0_K_eV": {"Li": -2.39, "Sr": -4.96}, "in_equilibrium_with": ["solid BS₂", "solid LiSrB₃S₆ from the Materials Project"]}, "unpaired_electrons": {"0": 1, "-1": 0}, "capture_of_a_carrier": {"charge_before": 0, "captures": "electron", "zero_phonon_line_eV": 3.3, "relaxation_energy_eV": 0.49, "mean_phonon_energy_meV": 48, "huang_rhys_factor": 10.3, "classical_barrier_to_nonradiative_capture_eV": 4.02, "emission_peak_if_radiative_eV": 2.81, "emission_width_at_300_K_eV": 0.42}}, "ground_state": {"method": "r²SCAN", "program": "our DFT code", "energy_above_hull_meV_per_atom": 0, "magnetic_order": "none"}, "notes_on_the_results": {"notes": ["Aligned by the mean electrostatic potential, HSE06's valence-band top lies 0.42 eV below r²SCAN's, and its conduction-band bottom 0.27 eV above r²SCAN's, whose gap is 3.13 eV with the supercell's settings. Unless it is said below, a deep level stays put while those edges move, so its depth changes by that edge's shift.", "At the level (0/−1) the hole is localised on a pair of S that were 3.14 Å apart. Its energy is taken from the orbital that it empties, in the distorted cell with that orbital filled, since r²SCAN would spread it out, and moves with the valence-band top from r²SCAN to HSE06. It isn't known whether the defect can turn positive, since no starting structure put a second hole into the first one's distortion.", "At a charge of −1, it has 5 S at 2.48 to 2.89 Å, where Sr had 9 S at 2.97 to 3.51 Å (of which 4 S are now 3.84 to 4.18 Å away), and lies 1.1 Å off the site. At a charge of 0 the defect has the localised hole. It is shared by two S, which close from 3.14 to 2.96 Å and hold 36% and 33% of its orbital.", "At a charge of 0 the defect can capture an electron from the conduction-band bottom, which frees 3.30 eV. The atoms then move, by 3.7 amu^½ Å in mass-weighted distance, and give 0.49 eV to phonons, so the emission peaks at 2.81 eV. Of that relaxation, 0.15 eV is the correction for the cell's size, mostly for the ions' polarisation beyond it. The motion and its forces are only those within the cell. By the forces that set off that motion, the phonons' mean energy is 48 meV, and so the Huang–Rhys factor is 10. That makes the band 0.36 eV wide at half its height in the cold, and 0.42 eV at 300 K. The two states' parabolas cross 4.0 eV up, which is the classical barrier to capture without light. Any error in HSE06's gap passes into these energies. Stiff modes rule the phonons' mean energy, so the Huang–Rhys factor is a lower bound. The electron is taken from its band's edge, though by this method it first traps itself in this crystal, by 0.72 eV, which would lower the zero-phonon line by as much. In our tests in GaN, this method's emission peaks were 0.15 to 0.9 eV too low.", "With the Fermi level less than 2.19 eV below the conduction-band bottom its energy is below zero, so it would form until it had pushed the Fermi level back.", "Only the nearest neighbours are listed, so longer bonds may be left out. HSE06 often makes so wide a gap too narrow, by a few tenths of an eV or, in the widest, by over 2 eV, so levels may lie further from one edge or both than is given, and one just inside the true gap may be missed. The edges' error also passes into the formation energies of charged states, and of those with a shallow or localised carrier."]}, "run_times": {"this_property": ["Our DFT code, r²SCAN single point (28 atoms, 20 k-points): 17 s on 4 vCPUs (AMD EPYC).", "Our DFT code, HSE06 single point with band energies (28 atoms, 12 k-points, bands at 1 k-point): 1.8 min on 16 vCPUs (AMD EPYC).", "Our DFT code, r²SCAN single point with band energies (28 atoms, 40 k-points, bands at 4 k-points): 12 s on 16 vCPUs (AMD EPYC).", "Our DFT code, r²SCAN DFPT Γ-point phonons, permittivity and Born charges with their ground state (28 atoms, 20 k-points, 80-point k-mesh for the density and further k-points of its own for the field's response): 2.5 min on 16 vCPUs (AMD EPYC).", "pydefect, finite-size charge corrections, 19 runs: 3 to 6 s each on 4 vCPUs (AMD EPYC), summing to 74 s.", "Its runs, timed or not, include those on the perfect crystal, and any on an element, but not those behind its hull of competing phases."]}}